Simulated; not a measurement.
{"formula": "CaFeGe2O6", "space_group": "C2/c", "property": "Bader charges", "method": {"name": "r²SCAN+U (U = 2.5 eV on Fe), with Bader's analysis of the density", "program": "our DFT code", "known_error": "In our tests on over 100 crystals, our DFT code's and VASP's mean charges of an element differed by 0.01 e in the median, and by about 0.3 e at most, in perchlorates, where our DFT code's match a calculation with all the electrons."}, "notes": ["A Bader charge is not an oxidation state: in a salt it's usually smaller, and in an alloy it also counts how the atoms share the space.", "Our own script averages the atoms' charges, and gives any maximum of the density on a bond between two like atoms of a non-metal or metalloid to those atoms.", "The remaining notes are on the crystal's structure and ground state.", "In our tests on oxides, the gap in r²SCAN with a U missed measured ones by 0.5 eV on average, and was about as often too wide as too narrow.", "r²SCAN+U can choose the wrong magnetic order, or give one to a crystal that really has none."], "values": {"mean_charges_e": {"Ca": 1.64, "Fe": 1.52, "Ge": 2.44, "O": -1.34}, "mean_basin_volumes_Å3": {"Ca": 11.8, "Fe": 9.4, "Ge": 7.9, "O": 14.1}}, "structure": {"cell": {"a": 10.187, "b": 9.055, "c": 5.433, "beta": 103.82}, "sites": [["Ca", "4e", 0, 0.1948, 0.25], ["Fe", "4e", 0, 0.588, 0.25], ["Ge", "8f", 0.2139, 0.0985, 0.7713], ["O", "8f", 0.1116, 0.4053, 0.142], ["O", "8f", 0.1324, 0.2581, 0.6521], ["O", "8f", 0.1427, 0.0332, 0.0232]], "relaxed_in": "r²SCAN+U (U = 2.5 eV on Fe)", "starting_structure": "a calculated one from the Materials Project"}, "ground_state": {"method": "r²SCAN+U", "program": "our DFT code", "energy_above_hull_meV_per_atom": 6, "magnetic_order": "antiferromagnetic"}, "notes_on_the_results": {"notes": ["The remaining notes are on the crystal's structure and ground state.", "The crystal's relaxation began in space group P-1 with 20 atoms in the primitive cell, and ended within 0.03 Å of the higher symmetry of space group C2/c."]}, "run_times": {"this_property": ["Our DFT code, r²SCAN+U single point with Bader charges (40 atoms, 96 k-points, spin-polarised): 3.1 min on 16 vCPUs (AMD EPYC)."]}}